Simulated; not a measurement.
{"formula": "FeSe2", "space_group": "Pa-3", "property": "Bader charges", "method": {"name": "r²SCAN, with Bader's analysis of the density", "program": "our DFT code", "known_error": "In our tests on over 100 crystals, our DFT code's and VASP's mean charges of an element differed by 0.01 e in the median, and by about 0.3 e at most, in perchlorates, where our DFT code's match a calculation with all the electrons."}, "notes": ["A Bader charge is not an oxidation state: in a salt it's usually smaller, and in an alloy it also counts how the atoms share the space.", "Our own script averages the atoms' charges, and gives any maximum of the density on a bond between two like atoms of a non-metal or metalloid to those atoms.", "The remaining notes are on the crystal's structure and ground state.", "A real form can lie above another if it is made at high pressure or temperature. DFT can also misrank two forms, as r²SCAN puts rutile above anatase, and hcp Co above bcc."], "caution": "The crystal's structure or ground state is in some doubt; see the notes after the results.", "structure": {"cell": {"a": 5.771}, "sites": [["Fe", "4a", 0, 0, 0], ["Se", "8c", 0.3775, 0.3775, 0.3775]], "relaxed_in": "r²SCAN", "starting_structure": "a calculated one from the Materials Project"}, "values": {"mean_charges_e": {"Fe": 0.62, "Se": -0.31}, "mean_basin_volumes_Å3": {"Fe": 10.5, "Se": 18.8}}, "ground_state": {"method": "r²SCAN", "program": "our DFT code", "energy_above_hull_meV_per_atom": 52, "magnetic_order": "none"}, "notes_on_the_results": {"notes": ["The remaining notes are on the crystal's structure and ground state.", "Another structure of this formula, a measured one (COD 9017436) in space group Pnnm, lies 31 meV per atom below the crystal.", "In r²SCAN, a gap as narrow as this crystal's is often half the real one, or less."]}, "run_times": {"this_property": ["Our DFT code, r²SCAN single point with Bader charges (12 atoms, 250 k-points): 20 s on 4 vCPUs (AMD EPYC)."]}}